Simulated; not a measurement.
{"formula": "MgFe2O4", "space_group": "Imma", "property": "the elastic constants, and the bulk, shear and Young's moduli", "method": {"name": "small strains, starting from the crystal as relaxed in optB86b-vdW", "program": "VASP 6.6.1", "run_in": "optB86b-vdW", "as_run": ["VASP strained the relaxed crystal, in optB86b-vdW."], "in_general": "The cell is strained slightly along each independent direction, its atoms are relaxed, and the elastic constants are read from the stresses, in the ground state's own method and magnetic order. The moduli are Hill's means for a dense polycrystal at 0 K. They say how a perfect crystal gives at first, and nothing of when it yields or breaks. Our DFT code, VASP or ABINIT gives the forces and stresses, and our own scripts fit the constants to them. Outside our DFT code they also relax the atoms, and they correct VASP's stress for its cutoff.", "caveats": ["The ground state's runs didn't search the filling of the open d or f shell, so a state of lower energy, perhaps with a gap, may have been missed.", "The real crystal is a cubic spinel that is mostly inverse, with Mg and Fe mixed on the octahedral sites. This is an ordered model of the wholly inverse one, in Imma, whose a and b axes lie at 45° to the cube's."]}, "notes": ["VASP strained the relaxed crystal, in optB86b-vdW."], "caution": "Some of these results are doubtful; see the notes after them.", "structure": {"cell": {"a": 5.868, "b": 5.962, "c": 8.287}, "sites": [["Mg", "4a", 0, 0, 0], ["Fe", "4c", 0.25, 0.25, 0.25], ["Fe", "4e", 0, 0.25, 0.6219], ["O", "8h", 0, 0.0113, 0.2511], ["O", "8i", 0.2417, 0.25, 0.0143]], "relaxed_in": "optB86b-vdW", "starting_structure": "a guess, made by putting its elements into the structure of NiFe2O4 from the Materials Project"}, "values": {"bulk_modulus_in_GPa": null, "shear_modulus_in_GPa": null, "Young's_modulus_in_GPa": null}, "notes_on_the_results": {"notes": ["Stiffness: no reliable result. The energy jumps in a strained cell, as it does where the electrons end in another state, so the stresses give no reliable elastic constants.", "A linear fit to the stresses all the same gives, in GPa, C₁₁ = 254, C₁₂ = 51.3, C₁₃ = 111, C₂₂ = 189, C₂₃ = 100, C₃₃ = 232, C₄₄ = 87.9, C₅₅ = 91.5, C₆₆ = 54.7 (atoms relaxed under strains of about 2%, x along a and y in the plane of a and b). Hill's mean of those gives a bulk modulus of 131 GPa and a shear modulus of 71.8 GPa. These numbers may be far off, and don't count as results."]}, "run_times": {"this_calculation": ["The learned potential PET-OMat, finite-difference Hessian to precondition DFT's relaxation, 7 runs (14 atoms): 10 to 11 s each on 4 vCPUs (AMD EPYC), summing to 72 s.", "VASP, optB86b-vdW relaxation in a fixed cell for the elastic constants, 7 runs (14 atoms, 10×10×10 k-mesh, spin-polarised): from 33 min (3 steps) to 2.3 h (6 steps) on 16 vCPUs (AMD EPYC), summing to 11 h.", "VASP, optB86b-vdW single point for the elastic constants (14 atoms, 10×10×10 k-mesh, spin-polarised): 24 min on 16 vCPUs (AMD EPYC).", "Together these used 183 vCPU-hours."]}}